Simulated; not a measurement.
{"formula": "Ti2FeCoRh2Al2", "space_group": "P-4m2", "property": "magnetocrystalline anisotropy and orbital moments", "method": {"name": "r²SCAN with spin–orbit coupling, in the projected form, by second variation, summed by tetrahedra", "program": "dft", "known_error": "On 20 ferromagnetic metals in our tests, given their measured structures and orders, it had the measured easy direction for 16 and the anisotropy constant within a factor of two for 10, but another order can reverse its sign. r²SCAN has no unique form for spins that can tilt. On 60 random magnets with small cells, in the DFT code but with smearing, older PAW data and coarser k-meshes, the spin–orbit part in its multicollinear form, which we trust less, differed from the projected form's by a median of 21%, and had the other sign for 6. In the projected form, second variation came within 10% of self-consistent runs for 56 of the 58 of those that had both."}, "notes": ["In the calculated order, spins are opposed in all of the Co–Co pairs at 4.20 Å and in none at 5.95 Å. The real crystal's pattern can be another.", "The anisotropy is for 0 K, and includes the dipolar energy. We haven't tested the orbital moments against measurements.", "An element's sites are numbered as they come in the structure.", "The remaining notes are on the crystal's structure and ground state.", "r²SCAN can give a metal moments that are too large, or that the real one lacks, and can choose the wrong order."], "values": {"anisotropy_constant_MJ_per_m3": 0.16, "anisotropy_energy_meV_per_magnetic_atom": 0.11, "easy_axis": "c", "direction_is_clear_of_the_k_point_error": true, "orbital_moments_μB": {"spins along c": {"Co": 0.037, "Rh1": 0.003}, "spins along a": {"Co": 0.036, "Rh1": 0.007}}}, "structure": {"cell": {"a": 4.204, "c": 5.951}, "sites": [["Ti", "2g", 0, 0.5, 0.2481], ["Fe", "1a", 0, 0, 0], ["Co", "1c", 0.5, 0.5, 0.5], ["Rh", "1b", 0.5, 0.5, 0], ["Rh", "1d", 0, 0, 0.5], ["Al", "2g", 0, 0.5, 0.7492]], "relaxed_in": "r²SCAN", "starting_structure": "a calculated one from the Open Quantum Materials Database"}, "ground_state": {"method": "r²SCAN", "program": "dft", "energy_above_hull_meV_per_atom": 0, "magnetic_order": "antiferromagnetic"}, "notes_on_the_results": {"notes": ["Spin–orbit coupling is added to the collinear state by second variation. In r²SCAN the spin moments within atomic spheres are Co ±1.35, Rh1 ±0.10 μB.", "The easy axis is c. Spins at right angles to it, along a, cost 0.105 meV per magnetic atom more, so K = 0.160 MJ/m³, to within about 0.011 from the k-points and how they are summed.", "In meV per magnetic atom, the energy along a less that along c is made of +0.102 from spin–orbit coupling in second variation with smearing, +0.000 from removing the smearing and +0.003 from the dipolar fields between the atoms (without a sample's shape). Half the change in each element's spin–orbit energy is Ti +0.008, Fe +0.002, Co +0.037, Rh +0.054, Al −0.002. That splits what two elements cause together equally between them, and would add up to the first part if second order were exact.", "Orbital moments are means over a site's atoms, projected on orthogonalised (Löwdin) atomic orbitals, in second variation, and positive where parallel to the atom's spin.", "The dipolar part is summed over the spin density of the run without spin–orbit coupling. It leaves out each atom's field on itself, taking an atom to be all the points that lie nearest to it.", "In its projected form, r²SCAN sees the spin density only along the direction that is being tested, so a tilt of the spins away from that direction has no exchange field.", "The finest k-mesh has 2,000 points. The directions' energies are summed on it by tetrahedra, which have no smearing but converge more slowly with the k-mesh. The density, the spin and orbital moments and the elements' shares have a Gaussian smearing of 0.1 eV. The PAW data and the cutoff, of 561 eV, are the defaults of the DFT code."]}, "run_times": {"this_property": ["r²SCAN single point (16 atoms, 250 k-points, spin-polarised): 34 s on 8 vCPUs (Intel Xeon).", "NumPy and SciPy, dipolar sum over the spin density: 7 s on 8 vCPUs (Intel Xeon).", "r²SCAN single point with force-theorem magnetic anisotropy, continued from the converged state (16 atoms, 250 k-points, 2,000-point k-mesh for the non-self-consistent bands, spin-polarised): 5.2 min on 8 vCPUs (Intel Xeon).", "Together these used 47 vCPU-minutes."]}}